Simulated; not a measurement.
{"film": "amorphous In–Ga oxide (In:Ga = 1:2)", "defect": "one added H", "method": "Plane-wave PAW DFT in VASP 6.6.1, with the potentials In_d, Ga_d_GW, Zn, O and H, at 450 eV, in a periodic amorphous cell of about 72 metal atoms, made self-consistent at the one k-point (¼, ¼, ¼). Each run begins with a rough one in PBEsol, which in a charged cell gives a BRMIX warning, as it starts from neutral atoms. Every run is a single point at a structure that r²SCAN relaxed in our DFT code, in a cell that a learned potential had quenched. A defect's structure is a minimum from a search about one site. It needn't be the lowest there, nor its charge the stable one. The cell has one defect for about 100 O, and a uniform background cancels any charge. Its O are matched to the perfect film's by the least movement, which also names any vacant site, and a distance from the defect is from the nearest of that site and its H. r²SCAN and LAK are meta-GGAs, and HSE06 is a screened hybrid. A shift is a core electron's binding energy, as XPS sees it, less its element's mean in the perfect cell. An initial-state shift has no hole, and is that of the depth of r²SCAN's 1s level, for the metals too. A shift with the hole comes from the cost in total energy of taking an electron from one atom's O 1s, In 3d, Ga 2p or Zn 2p shell and out of the cell, while the valence electrons relax, without spin, and the atoms and the other core electrons are held. That cost less the 1s level's depth is set against its mean over eight O, or two atoms of that metal, drawn at random from the perfect cell, and the difference is added to the initial-state shift. A defect's cell is aligned with the perfect one on the levels of the half of the atoms that lie furthest from the defect. The atoms described are any hydroxyl's O, the nearest metal to any H on metal and, where electrons are trapped, the nearby metal or pair of metals whose spheres gain most s electrons in r²SCAN. Beside an H, those must also match the metals that hold the electrons in our DFT code. If that leaves no O or no metal, the most changed one is added, which is that within 4 Å whose 1s level the defect moves most, up or down. In, Ga and Zn count as bonded to O within 2.65, 2.35 and 2.5 Å, and to H within 2.45, 2.2 and 2.25, and H to O within 1.3.", "film's_making": "The film is modelled by 8 cubic, periodic and stoichiometric cells of 180 atoms, with no surface and no hydrogen of their own. A learned potential cooled each from a melt, at 10 K/ps from 1,900 to 700 K, at no pressure. r²SCAN relaxed the cells to zero pressure, though a cube keeps a shear stress of about 1 GPa, and aged them: it put a vacancy (neutral, and +2) or a proton at each O, or a hydride beside each metal atom, relaxed, undid that and relaxed again, and kept any form that was over 0.04 eV lower with no O–O or metal–metal bond. A wider search can still find lower ones. A sputtered or ALD film isn't made so, and its structure may differ.", "known_errors": "An initial-state shift can have the wrong sign beside a defect: in our first 450 or so defects, r²SCAN's hole added 0.4 to 1.0 eV at a hydroxyl, and took 0.3 to 1.0 eV from a metal with trapped electrons, 0.2 ± 0.1 from a hydride's metal and 0.1 ± 0.2 from an O beside a vacancy. Beside a charged defect that was alone, with no free carriers, the shifts would be roughly 0.2 eV higher for each positive charge and lower for each negative one, which can be 100% of them, and that isn't added. The few drawn atoms leave the zero of the shifts with a hole unsure by about 0.04 eV, or 8% of a shift of 0.5 eV. In five defects' cells, a cutoff of 600 eV or four k-points moved r²SCAN's shifts by at most 0.01 eV, or 2% of their mean size. Between gases, such shifts were within about 5% of those of PySCF with all electrons, though each metal had only two or three gases. No larger cell was tried, and no second code has repeated a film.", "lab_check": "Against hydroxyls' measured O 1s shifts in eight crystalline hydroxides and oxyhydroxides, r²SCAN's were 14% (0.16 eV) off on average, mostly too small, which passes our bar of 25%. LAK's and HSE06's were 12% off. In amorphous InGaZnO₄, ZnGa₂O₄ and ZnAl₂O₄, seven separations of O 1s from a metal's line, less the same in that metal's own oxide, were 92% (0.23 eV) off in r²SCAN, which misses that bar, though the sources themselves scatter by 0.1 to 0.3 eV. The shifts of metal–metal bonds in GaSe and InSe had the right sign and were 33% too small, but are too few for a test. No shift at a vacancy or a hydride was checked.", "series": "XPS shifts: added H atoms in amorphous In–Ga oxide (In:Ga = 1:2)", "cell": {"name": "cell 5, site 87", "atoms_with_no_defect": "In24 Ga48 O108", "side_Å": 13.04, "film's_density_g/cm³": 5.82}, "charge": "−1", "hydrogen_is": "a hydroxyl", "atoms_within_4_Å_of_the_defect_or_described_below,_by_their_numbers_in_this_cell,_xyz_in_Å": "H 180: 0.00 0.00 0.00; O 165: -0.37 0.90 0.03; O 131: 1.45 -1.31 -0.40; O 161: -1.73 -1.77 -0.25; Ga 59: 0.03 -2.49 -0.11; Ga 60: -2.06 1.47 0.52; O 154: 1.59 0.44 2.05; In 12: 0.32 2.05 -1.78; O 176: 1.36 0.41 -2.54; O 72: -2.15 0.59 2.13; In 0: -0.23 0.78 3.06; Ga 37: 2.76 -0.35 -1.56; O 86: 0.52 -2.69 1.68; In 15: 2.39 -1.62 1.52; O 87: 1.35 3.15 -0.05; O 179: -1.58 3.24 0.60; O 94: 3.43 1.13 -0.59; In 13: 2.83 2.07 1.20; In 2: -2.58 -1.78 -2.23; Ga 56: -3.08 -2.22 0.98; In 19: -2.34 2.03 -2.73", "about_this_form": ["Its H is bonded as at charge +1, and metals nearby trap the two further electrons. Except in Ga-rich films with no In, such forms nearly always lie over their site's form at +1 in HSE06, even with the Fermi level at the conduction edge."], "atoms": [{"line": "O 1s of atom 165", "is": "a hydroxyl's O", "neighbours_(and_how_many_O_each_metal_has)": "Ga at 1.85 Å (4 O), In at 2.25 Å (4 O); H at 0.973 Å", "from_the_defect_Å": 0.97, "in_the_perfect_film": "Ga at 1.84 Å (4 O), In at 2.09 Å (5 O), In at 2.17 Å (5 O)", "moved_from_there_Å": 1.46, "initial-state_shift_in_r²SCAN_eV": 0.44, "of_which_the_change_from_the_perfect_film_eV": 0.09, "shift_with_the_hole_eV": {"r²SCAN": 0.94, "LAK": 1.02, "HSE06": 0.91}}, {"line": "In 3d of atom 19", "is": "a metal with a share of the trapped electrons", "neighbours": "O at 2.11, 2.23, 2.27 and 2.30 Å; nearest metal In at 2.82 Å", "from_the_defect_Å": 4.13, "in_the_perfect_film": "O at 2.10, 2.12, 2.15, 2.16 and 2.17 Å; nearest metal Ga at 3.17 Å", "moved_from_there_Å": 0.16, "s_electrons_gained_in_r²SCAN": 0.15, "initial-state_shift_in_r²SCAN_eV": 0.25, "of_which_the_change_from_the_perfect_film_eV": 0.1, "shift_with_the_hole_eV": {"r²SCAN": -0.38, "LAK": -0.38, "HSE06": -0.43}}, {"line": "In 3d of atom 12", "is": "a metal with a share of the trapped electrons", "neighbours": "O at 2.09, 2.12, 2.25 and 2.30 Å; nearest metal In at 2.82 Å", "from_the_defect_Å": 2.74, "in_the_perfect_film": "O at 2.01, 2.08, 2.09, 2.12 and 2.56 Å; nearest metal Ga at 3.06 Å", "moved_from_there_Å": 0.6, "s_electrons_gained_in_r²SCAN": 0.09, "initial-state_shift_in_r²SCAN_eV": 0.07, "of_which_the_change_from_the_perfect_film_eV": -0.2, "shift_with_the_hole_eV": {"r²SCAN": -0.57, "LAK": -0.6, "HSE06": -0.63}}], "other_atoms_within_4_Å": {"columns": "the atom (and its neighbours), its distance from the defect in Å, its initial-state shift in r²SCAN, and the change in that from the perfect film, in eV", "rows": ["O 131 (InGa2) 1.99 -0.45 0.13", "O 161 (InGa2) 2.49 0.49 0.04", "Ga 59 (4 O) 2.50 -0.02 0.10", "Ga 60 (4 O) 2.59 0.43 0.03", "O 154 (In4) 2.63 -0.17 -0.10", "O 176 (In2Ga) 2.91 -0.40 -0.07", "O 72 (InGa2) 3.08 0.52 -0.30", "In 0 (5 O) 3.16 0.42 -0.01", "Ga 37 (5 O) 3.19 -0.22 -0.02", "O 86 (InGa2) 3.22 -0.29 0.05", "In 15 (6 O) 3.26 -0.69 0.01", "O 87 (In2Ga2) 3.43 0.41 -0.23", "O 179 (Ga3) 3.65 0.21 -0.01", "O 94 (In2Ga, was In3Ga) 3.66 -0.62 -0.30", "In 13 (6 O) 3.70 -0.33 -0.06", "In 2 (5 O) 3.85 0.20 0.07", "Ga 56 (5 O) 3.92 -0.04 0.02"]}, "initial-state_shifts_in_r²SCAN_of_the_cell's_107_O_other_than_a_hydroxyl's": {"mean_change_from_the_perfect_film_of_the_9_within_4_Å_eV": -0.09, "greatest_eV": {"here": 0.81, "at_the_same_sites_in_the_perfect_film": 0.82}, "number_over_+0.8_eV": {"here": 2, "at_the_same_sites_in_the_perfect_film": 2}}, "rough_addition_to_the_shifts_beside_the_defect_if_it_were_alone,_with_no_background_or_free_carriers,_as_a_point_charge_in_the_film's_calculated_static_permittivity_eV": -0.2, "mean_seconds_for_one_hole_on_16_vCPUs,_with_the_last_two_starting_from_r²SCAN's_orbitals": {"the start in PBEsol": 254, "r²SCAN": 421, "LAK": 516, "HSE06": 2577}, "run_times": ["r²SCAN ground state, with core levels and field gradients, in VASP, 2 runs (180 to 181 atoms): 520 to 662 s each on 16 vCPUs (Intel Xeon).", "single points with a core hole in r²SCAN, then LAK, then HSE06, in VASP, 3 runs (181 atoms): 3,560 to 3,997 s each on 16 vCPUs (AMD EPYC, Intel Xeon).", "LAK ground state, with core levels and field gradients, in VASP (181 atoms): 886 s on 16 vCPUs (Intel Xeon).", "HSE06 ground state, with core levels and field gradients, in VASP (181 atoms): 4,860 s on 16 vCPUs (AMD EPYC)."]}